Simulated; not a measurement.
{"step": "W(CH3)6* → W(CH2)(CH3)5* + H*", "covered_by": "I*, 6 in the cell, or 4.8 a nm²", "face": "tetragonal WSi₂(112)", "about": "Part of a network of reactions for the thermal atomic layer deposition of WSi2 on itself. The slab was cut from the crystal at rev-vdW-DF2's lattice (a = 3.226, c = 7.858 Å), and is 8.4 Å thick, with its lowest 57% of atoms held and Si outermost. In rev-vdW-DF2 it had the lowest surface energy of 19 endings of 9 low-index faces that aren't polar, each in its smallest cell, at chemical potentials midway between those of the film's equilibria with its two neighbouring solids. In rev-vdW-DF2's tests of this slab with Cl, CO and an adatom, a finer k-mesh than the energies' moved an energy of adsorption by up to 0.005 eV (0.3%), a wider cell (where the site was the same) by 0.04 eV (2.4%), and more held layers by 0.09 eV (5.5%), where the percentages are of those energies' mean size. Its outer atoms shift off their symmetric places, in patterns that lie within 0.02 eV a cell of one another. The film is taken to be this form of the crystal, though it may grow in another, or be amorphous.", "method": "Plane-wave PAW DFT in our DFT code. rev-vdW-DF2 made the structures and vibrations, from starts that learned potentials proposed, and r²SCAN+rVV10, optB88-vdW and RPBE are single points on those structures. optB88-vdW is close kin to rev-vdW-DF2, so their agreement shows little. RPBE has no dispersion, so it binds large fragments too weakly, to the slab and to each other. A star marks what is adsorbed. Energies are electronic, with no zero-point energy unless they say so. PET-MAD ran with D3 dispersion. The slab is W24Si60, with its lowest 48 atoms held, in a cell of 1.24 nm² by 30 Å, with a dipole correction. Its k-mesh is 2×2 shifted for structures and 3×3 for energies, which are extrapolated from a Gaussian smearing of 0.2 eV. Each energy had a search for lower electronic states. rev-vdW-DF2's also tested for a magnet, and the other methods have spin only where it found one. In a bond or a structure the slab's atoms are marked (s) and the layer's (l), and z is from the slab's highest atom under the layer alone. Atoms count as bonded within 1.22 times the sum of their covalent radii plus 0.1 Å, and hollows of different stacking aren't told apart. Wavenumbers are with the slab held still, so by the reduced mass the stretch of a bond to one of its atoms is too low, by up to about half where that atom is much the lighter. The layer is held still too, so the stretch of a heavy atom's bond to one of its light atoms can be several times too low. The layer's copies are spectators, and whatever the equation names is added to them. Every structure has that same count, which stay whole on the slab but are arranged anew, and its energy is taken against the layer alone, as its own search arranged it, which needn't be the lowest way. What is added can squeeze the spectators into the rest of a small cell, which can cost more than on a wide face at this coverage. Only a metal atom that is added, bare or in a complex, may bond to spectators, and not if one of its ligands is their like. Any other bond to one counts as another species, and so as another step. Whether such a layer would form, or last at a process's temperature, isn't tested here. Each reactant and product is at its lowest found, in a cell of its own with the whole layer. But W(CH3)6* was sought by landing the free molecule, so a lower form may lie behind a barrier. A path may pass through such a form, and the values still count from the given one.", "the_layer_alone_in_rev-vdW-DF2": {"copies_by_their_bonds": {"I to 1 Si": 6}}, "search": "The learned potential PET-MAD began 36 scans and 80 guesses with the bonds half made, tried tops in 144 further arrangements of the spectators, and refined the lowest. DFT tried 3 of its lowest paths, and a lower one may exist. Moves between sites, of the spectators too, are taken to be faster than the step.", "known_errors": ["Against 15 barriers of small molecules on Ru, Rh, Ir and NiAl, derived from measurements (three are those of functionals that match molecular beams, one of them RPBE), the mean absolute error was 0.41 eV (46% of the mean size) in rev-vdW-DF2, 0.50 (55%) in r²SCAN+rVV10, 0.35 (39%) in optB88-vdW and 0.16 (18%) in RPBE. On average rev-vdW-DF2 put the 7 from the gas 0.56 eV (77%) too low, the 5 splittings on the surface 0.29 eV (31%) too low and the 3 recombinations 0.28 eV (22%) too high. In rev-vdW-DF2, 29 differences between them of over 0.2 eV (0.87 on average) were 58% off, and 86% had the right sign. So rev-vdW-DF2 missed our pass mark (0.2 eV and 25%, with differences under 50% off and 85% right in sign). RPBE met it. Trends between faces are barely tested. No measured case had a halogen, a precursor or a large ligand, or was on Mo or a silicide.", "In all 26 whole reactions that were checked against tabulated enthalpies (of metal halides, carbonyls and RuO₄), all four methods put the way from the gaseous precursor to the film too far uphill, by a mean 1.6 to 1.9 eV a molecule (47% to 57% of the mean size). Their spread doesn't show this error, and how it's shared among the steps is unknown.", "That check is of clean faces. Among spectators only two values were checked, water's binding among O on Ru and CO's barrier to burning among O on Rh (with 0.44 of a layer, against the measured 0.5), and the mean absolute error was 0.18 eV (20% of the mean size) in rev-vdW-DF2, 0.33 (37%) in r²SCAN+rVV10, 0.18 (21%) in optB88-vdW and 0.27 (30%) in RPBE. These are too few for a pass.", "A lower arrangement may exist. A fragment that is no step's reactant has seldom had such a start.", "It found one for 1 of the 2 that had none.", "In 14 random cases with no spin in the narrower cells, VASP's r²SCAN+rVV10 gave the saddles' heights over their two ends within 0.008 eV of this program's on average (1.0% of their mean size), and 0.04 eV at worst."], "outcome": "On the lowest proposed path DFT couldn't converge this step's saddle, so the barrier is only an estimate, which may be too high or too low. The top is no stationary point: DFT relaxed it with its reacting coordinates held where PET-MAD's path was highest, and with springs on any other bond within the adsorbate that was about to part. ", "in_rev-vdW-DF2": {"apart": {"W(CH3)6*": "it lies clear of the slab"}, "at_the_top": {"bonds_to_the_slab_Å": {"H25–Si(s)": [1.5]}, "own_bonds_Å": {"W1–C2": 2.22, "W1–C6": 2.25, "W1–C10": 2.12, "W1–C18": 2.14, "W1–C22": 2.03}, "bader_charge_e": -0.63, "bader_charges_e": {"W1": 1.98, "C2": -0.26, "C6": -0.28, "C10": -0.38, "C14": -0.27, "C18": -0.37, "C22": -0.46}, "work_function_eV": {"the_layer_alone": 5.3, "with_it": 5.13}, "moment_of_the_cell_μB": 0.92, "wavenumbers_cm-1": "23 29 36 61 79 95 113 125 159 183 188 210 219 229 252 270 284 299 323 375 382 417 434 462 482 491 500 544 582 584 596 609 631 636 661 698 707 721 767 797 810 1125 1154 1158 1165 1190 1286 1360 1363 1370 1376 1385 1385 1392 1408 1419 1429 2057 2888 2905 2913 2916 2927 2928 2972 2981 2993 2996 3012 3016 3020 3026 3040 3053 3069", "to_the_nearest_spectators_Å": ["H7–I(l) 3.22", "H24–I(l) 3.28", "C22–I(l) 3.53"]}}, "notes": ["The clean face's top is no saddle.", "In RPBE the reactant lies above the free molecule at this structure, so barriers and rates from that state mean little there."], "notes_on_the_results": {"doubts": ["The top, with the layer, moves an atom of the slab by about 0.91 Å, so it doesn't simply lie on the face as that was cut."]}, "run_times": ["a search for a fragment's layers with the learned potential PET-MAD (102 atoms): 2,948 s on 16 vCPUs (AMD EPYC).", "anneals by molecular dynamics, and relaxations with a learned potential, and not DFT (90 atoms): 122 s on one shared H100.", "relaxations with a learned potential, and not DFT (90 atoms): 1 s on one shared H100.", "rev-vdW-DF2 relaxation of a slab in our DFT code, 4 runs (90 atoms): 98 to 126 s each on 16 vCPUs (AMD EPYC, Intel Xeon).", "rev-vdW-DF2 single point on a slab in our DFT code, with a search for lower electronic states, 3 runs (90 atoms): 22 to 386 s each on 16 vCPUs (AMD EPYC, Intel Xeon).", "a search for a fragment's poses with the learned potential PET-MAD (109 atoms): 964 s on 16 vCPUs (AMD EPYC).", "a search for a step's saddles with the learned potential PET-MAD, 2 runs (109 to 115 atoms): 3,078 to 8,919 s each on 16 vCPUs (AMD EPYC, Intel Xeon).", "a search for a fragment's poses among spectators with the learned potential PET-MAD (115 atoms): 530 s on 16 vCPUs (Intel Xeon).", "rev-vdW-DF2 search for a saddle and its ends in our DFT code, with the learned potential PET-MAD choosing the steps (115 atoms): 19,228 s on 16 vCPUs (Intel Xeon).", "r²SCAN+rVV10 single point on a slab in our DFT code, with a search for lower electronic states (90 atoms): 190 s on 16 vCPUs (AMD EPYC).", "optB88-vdW single point on a slab in our DFT code, with a search for lower electronic states (90 atoms): 42 s on 16 vCPUs (AMD EPYC).", "RPBE single point on a slab in our DFT code, with a search for lower electronic states (90 atoms): 46 s on 16 vCPUs (AMD EPYC).", "rev-vdW-DF2 single point on a slab in our DFT code, with a search for lower electronic states (115 atoms): 219 s on 32 vCPUs (AMD EPYC).", "r²SCAN+rVV10 single point on a slab in our DFT code, with a search for lower electronic states (115 atoms): 354 s on 32 vCPUs (AMD EPYC).", "optB88-vdW single point on a slab in our DFT code, with a search for lower electronic states (115 atoms): 185 s on 32 vCPUs (AMD EPYC).", "RPBE single point on a slab in our DFT code, with a search for lower electronic states (115 atoms): 173 s on 32 vCPUs (Intel Xeon).", "rev-vdW-DF2 force constants of an adsorbate by finite differences in our DFT code, 5 runs (115 atoms): 1,100 to 1,650 s each on 16 vCPUs (Intel Xeon)."]}